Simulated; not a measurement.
{"formula": "ScMgCu4Al2", "space_group": "P4/mmm", "property": "Bader charges", "method": {"name": "r²SCAN, with Bader's analysis of the density", "program": "our DFT code", "known_error": "In our tests on over 100 crystals, our DFT code's and VASP's mean charges of an element differed by 0.01 e in the median, and by about 0.3 e at most, in perchlorates, where our DFT code's match a calculation with all the electrons."}, "notes": ["Sites are numbered by element in the order of the structure's list, and are given only where an element's atoms differ by 0.05 e or more.", "A Bader charge is not an oxidation state: in a salt it's usually smaller, and in an alloy it also counts how the atoms share the space.", "Our own script averages the atoms' charges, and gives any maximum of the density on a bond between two like atoms of a non-metal or metalloid to those atoms.", "Electrons between the atoms, as in an electride, count as an atom's unless the density has a maximum there."], "values": {"mean_charges_e": {"Sc": 1.5, "Mg": 1.6, "Cu": -1.18, "Al": 0.82}, "charges_of_unlike_sites_e": {"Al1": 0.77, "Al2": 0.87}, "mean_basin_volumes_Å3": {"Sc": 10.2, "Mg": 5.4, "Cu": 18.7, "Al": 11.9}}, "structure": {"cell": {"a": 4.315, "c": 6.142}, "sites": [["Sc", "1a", 0, 0, 0], ["Mg", "1d", 0.5, 0.5, 0.5], ["Cu", "4i", 0, 0.5, 0.2522], ["Al", "1b", 0, 0, 0.5], ["Al", "1c", 0.5, 0.5, 0]], "relaxed_in": "r²SCAN", "starting_structure": "a calculated one from the Open Quantum Materials Database"}, "ground_state": {"method": "r²SCAN", "program": "our DFT code", "energy_above_hull_meV_per_atom": 61, "magnetic_order": "none"}, "run_times": {"this_property": ["Our DFT code, r²SCAN single point with Bader charges (8 atoms, 768 k-points): 22 s on 4 vCPUs (AMD EPYC)."]}}